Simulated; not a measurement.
{"formula": "InTaVO6", "space_group": "C2/c", "property": "effective masses", "method": {"name": "r²SCAN+U without spin–orbit coupling or phonons, as the bare bands' conductivity masses, averaged over each edge's carriers at 300 K", "program": "The DFT code and BoltzTraP2 26.3.1"}, "notes": ["A carrier's mass is the harmonic mean over directions.", "The distance to the next band is the least at one k-point, among the states within 0.1 eV of the edge.", "A density-of-states mass is that of one band with both spins which would hold as many carriers.", "The moments are held in their order, which a real crystal may have lost at 300 K. Another order, even of nearly the same energy, can halve or double a heavy mass.", "These masses can depend strongly on the U, and with the same U two codes differed by a quarter in one of our tests. Real carriers in such a crystal may hop as small polarons, which are left out.", "Coordinates of k are in the reciprocal axes of the conventional cell.", "The remaining notes are on the crystal's structure and ground state.", "r²SCAN+U can choose the wrong magnetic order, or give one to a crystal that really has none.", "A U can give moments to a compound with one d electron that really has none, as it does the metal SrVO₃, and VO₂, whose ions really pair.", "With a U, an order of the d orbitals can distort a crystal far more than it really does."], "caution": "Some of these results are doubtful; see the notes after them.", "structure": {"cell": {"a": 5.05, "b": 8.907, "c": 9.199, "beta": 90.53}, "sites": [["In", "4a", 0, 0, 0], ["Ta", "4e", 0, 0.3387, 0.25], ["V", "4e", 0, 0.6657, 0.25], ["O", "8f", 0.1472, 0.4976, 0.6336], ["O", "8f", 0.1728, 0.1757, 0.6338], ["O", "8f", 0.1885, 0.1759, 0.1384]], "relaxed_in": "r²SCAN+U (U = 1 eV on V)", "starting_structure": "a calculated one from the Alexandria database"}, "values": {"electron_mass_mₑ": 2.7, "electron_masses_by_direction_mₑ": {"at 2° from a": 1.5, "along b": 3.7, "at 2° from the normal to the ab plane": 5.4}, "electron_density_of_states_mass_mₑ": 2.8, "effective_density_of_conduction_states_at_300_K_per_cm3": 1.2e+20, "conduction_bottom_at": "zone-boundary point k = (0.5, 0.5, −0.5)", "distance_to_the_next_conduction_band_of_its_spin_eV": 0.08, "distance_to_the_conduction_bottom_of_the_other_spin_eV": 0.62, "hole_mass_mₑ": 11, "hole_masses_by_direction_mₑ": {"along b": 7.0, "at 12° from [10−1]": 12, "at 21° from [101]": 22}, "hole_density_of_states_mass_mₑ": 13, "effective_density_of_valence_states_at_300_K_per_cm3": 1.2e+21, "valence_top_at": "near k = (0.46, 0.29, −0.29)", "distance_to_the_next_valence_band_of_its_spin_eV": 0.0, "distance_to_the_valence_top_of_the_other_spin_eV": 1.31}, "ground_state": {"method": "r²SCAN+U", "program": "dft", "energy_above_hull_meV_per_atom": 55, "magnetic_order": "ferromagnetic"}, "notes_on_the_results": {"notes": ["HSE06 puts the valence top at zone-boundary point k = (0.5, 0.5, −0.5), so the holes' masses may differ from these.", "The gap of these bands, 1.06 eV, is well under HSE06's, 2.61, but HSE06 can overstate the gaps of such compounds, so either may be the nearer.", "The remaining notes are on the crystal's structure and ground state.", "The crystal's relaxation began in space group P-31c with 18 atoms in the primitive cell, and didn't keep that symmetry."], "on_the_method": {"known_error": "We have no test on magnets or on bands as narrow as its holes', whose masses depend strongly on the functional and the U, and whose real carriers often hop as small polarons."}}, "run_times": {"this_property": ["r²SCAN+U single point with band energies, 6 runs (18 atoms, 240 k-points, spin-polarised): from 16 s (bands at 1 k-point) to 60 s (bands at 320 k-points) on 16 vCPUs (AMD EPYC), summing to 4.0 min.", "BoltzTraP2, band interpolation and Boltzmann transport (18 atoms, 6 bands, 498 irreducible k-points): 9 s on 4 vCPUs (AMD EPYC).", "Together these used 64 vCPU-minutes."]}}